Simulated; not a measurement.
{"title": "FNO replacing NH₂ on (*N)₂(*NH)Si(NH₂), on β-Si₃N₄(0001) with 6.0 NH₂ and 6.0 NH per nm²", "sort": "exchange of an end group", "process": "chemical etching, by neutral molecules or atoms in a vacuum, with no ions, light or solvent", "equation": "(*N)₂(*NH)Si(NH₂) + FNO(g) → (*N)₂(*NH)SiF + NH₂(NO)(g)", "notation": "A star marks an atom that is bound to the rest of the solid, a dot a dangling bond, and (g) one molecule or atom in the gas.", "surface": "β-Si₃N₄(0001) with 6.0 NH₂ and 6.0 NH per nm².", "molecules": ["FNO, nitrosyl fluoride"], "series": [{"series": "A molecule breaks one of a surface atom's bonds (the proton's relay: none; the surface: β-Si₃N₄(0001) with 6.0 NH₂ and 6.0 NH per nm²; the site: 1; the bond: to NH₂; the atom's end groups: (NH₂); the atom's bonds to the solid: 3)", "what_changes": "the etchant", "here": "FNO"}], "method": {"slab": "The slab was cut from the bulk crystal, with five atomic planes. Its lowest layers are held at the bulk's places, and their cut bonds are capped with H. Its top was annealed with the learned potential PET-MAD-S 1.6, and r²SCAN+rVV10 then chose among several forms. For this record DFT relaxed all but the 60 held atoms of the slab's 159 (Si₄₅N₆₉H₄₅), in a periodic cell of 13.16 by 13.16 Å at 120° (1.50 nm²) that is 25 Å high.", "dft": "Plane-wave PAW DFT, with a cutoff of 570 eV (around which the plane waves fade out), the Γ point alone, Gaussian smearing of 0.01 eV and a dipole correction. Each gas is one molecule in a box, at the same cutoff. Structures were converged on r²SCAN+rVV10's own forces, to 0.03 eV/Å unless a doubt says otherwise, by our optimiser, in which a learned potential only chooses the next point. Each energy is then a single point with a search for lower electronic states, magnetic ones included. The values in HSE06-D3(BJ), rev-vdW-DF2 and RPBE are such single points on r²SCAN+rVV10's structures, and not those methods' own minima or saddles. RPBE has no dispersion term, so can put a state that dispersion binds, as it does a large adsorbed molecule, far too high.", "search": "Paths were searched with the potential PET-MAD (PET-MAD-S 1.6, learned from r²SCAN without spin), with D3(BJ) added. From 1 choice of reacting atoms it relaxed 174 poses with the bonds half made, tried to climb from 24 of them to saddles, and drove the bonds from 16 other starts, and found 24 paths, repeats included. 6 of the lowest paths were then tried in DFT. The record gives one that runs downhill from the gas if there is one, and otherwise the lowest, preferring those without side reactions. Each saddle has a negative curvature in DFT, and was followed down on both sides. A lower path, or another reaction altogether, may exist. Any barrier between the gas and the path's start wasn't searched for in DFT. Beside those counts, a second search from 36 new starts, with another learned potential, offered DFT one further path. Paths that begin after some other reaction were refused. The lowest product was also sought by a second search, from new starts.", "clusters": "A value “on a cluster” is the slab's in HSE06-D3(BJ), plus the named method's less HSE06-D3(BJ)'s on H8FN5OSi, which is cut from each structure around the reacting atoms, with H on its 5 cut bonds. A gas is its own cluster. Those runs are the DFT code's, all-electron and scalar-relativistic, with the functionals in x2c-TZVPPall with added diffuse functions, and with no counterpoise correction. CCSD(T) is on restricted Hartree–Fock orbitals, with a frozen core and frozen natural orbitals, in x2c-TZVPPall, and MP2 adds the step to x2c-QZVPPall with diffuse functions, without extrapolating. Whatever the cluster leaves out, such as most of a molecule's binding by dispersion, stays the hybrid's. As a test of the cut, the change from r²SCAN+rVV10 to HSE06-D3(BJ) in the barrier differs by 0.05 eV between cluster and slab, or 6% of that value.", "zero_point_terms": "They are harmonic, from the vibrations of 11 atoms at and around the reacting bonds, with all the others held.", "warnings": "The optimiser's points go through the program's interface for dynamics, which can warn of a trajectory's energy whenever the search jumps to an unrelated structure. A real change of electronic state at a given structure shows against its single point, and is then listed as a doubt."}, "known_errors": ["Where 17 saddles from the same search were set against experiments, mostly for small molecules on silicon and metals, r²SCAN+rVV10's energy from the gas was off by 0.38 eV on average (70% of their mean size), and too low in 16. Against seven measured activation energies of eliminations from silanes, halodisilanes and germanes in the gas, r²SCAN+rVV10 with zero-point terms was off by 0.18 eV on average (8%), and missed our mark on the changes between like reactions (0.28 eV off, or about 100% of their mean size). On those molecules ωB97M-V (7%) and CCSD(T) (5%) met our marks. The highest step of one atom's removal didn't predict the measured activation energies of eight whole etches of Si and SiO₂, and missed our mark. Three of those, all by halogens or their atoms, had a stage for which no path to a stable product was found, and the other five were off by 0.8 eV on average (about 80%).", "In a random 44 steps with a whole barrier, a harder search from another seed moved that by a mean 0.04 eV (3%), and lowered no highest saddle by over 0.05 eV, but in two it found only a barrier 0.3 or 0.5 eV (5 or 48%) higher. Of eight with a partial or stray path, it lowered one by 1.05 eV (75% of those barriers' mean). Of 11 with no barrier, it gave a saddle in one. ", "Energies are electronic ones, extrapolated to no smearing, with no zero-point, thermal or entropy terms and no spin–orbit coupling. They hold for this slab and coverage, and the slab's size wasn't varied for this case."], "doubts": ["In this step both of the molecule's halves form new bonds. A step in which one atom is taken and the rest escapes as a radical wasn't searched, and may be easier.", "The crystal's own narrow channels run straight through the slab, to its held back.", "Some of these results are doubtful; see the notes after them."], "reacting_bonds": {"mechanism_searched": "The reacting Si atom gains F, and the N atom from which it parts gains NO.", "site_and_mechanism": "directly", "bonds_to_form": ["Si85–F160", "N133–N161"], "bonds_to_break": ["F160–N161", "Si85–N133"]}, "outcome": "One saddle was found on the path.", "values": [{"quantity": "barrier", "definition": "The energy of the saddle less that of the adsorbed complex. The path itself starts 0.10 eV above the latter, and no barrier between those two was calculated.", "eV": {"r²SCAN+rVV10": 0.74, "CCSD(T) on a cluster": 0.61, "HSE06-D3(BJ)": 0.68, "rev-vdW-DF2": 0.81, "RPBE": 1.13, "ωB97M-V on a cluster": 0.62}, "agreement": "The slab's 3 methods with dispersion span 0.13 eV, or 18% of r²SCAN+rVV10's value.", "zero_point_term_to_add_eV": {"r²SCAN+rVV10": 0.04}}, {"quantity": "saddle's energy from the gas", "definition": "The energy of the saddle less that of the reactants apart. It's negative where the saddle lies below the gas's level.", "eV": {"r²SCAN+rVV10": 0.31, "CCSD(T) on a cluster": 0.5, "HSE06-D3(BJ)": 0.5, "rev-vdW-DF2": 0.4, "RPBE": 1.1, "ωB97M-V on a cluster": 0.51}, "agreement": "The slab's 3 methods with dispersion agree on the sign, and span 0.19 eV, or 61% of r²SCAN+rVV10's value. RPBE, without dispersion, has the same sign as r²SCAN+rVV10.", "zero_point_term_to_add_eV": {"r²SCAN+rVV10": 0.08}}, {"quantity": "reverse barrier", "definition": "The energy of the saddle less that of the path's end.", "eV": {"r²SCAN+rVV10": 2.44, "CCSD(T) on a cluster": 2.59, "HSE06-D3(BJ)": 2.66, "rev-vdW-DF2": 2.34, "RPBE": 2.65, "ωB97M-V on a cluster": 2.61}, "agreement": "The slab's 3 methods with dispersion span 0.32 eV, or 13% of r²SCAN+rVV10's value.", "zero_point_term_to_add_eV": {"r²SCAN+rVV10": -0.01}}, {"quantity": "adsorption energy", "definition": "The energy of the adsorbed complex less that of the reactants apart. It's negative where the gas binds, before it reacts. Only places near the reacting sites were searched.", "eV": {"r²SCAN+rVV10": -0.43, "CCSD(T) on a cluster": -0.11, "HSE06-D3(BJ)": -0.18, "rev-vdW-DF2": -0.41, "RPBE": -0.03, "ωB97M-V on a cluster": -0.11}, "agreement": "The slab's 3 methods with dispersion agree on the sign, and span 0.25 eV, or 58% of r²SCAN+rVV10's value.", "zero_point_term_to_add_eV": {"r²SCAN+rVV10": 0.04}}, {"quantity": "reaction energy", "definition": "The energy of the products apart less that of the reactants apart. It's negative where the step releases energy. The surface after was relaxed from this path's end, and may not be in its lowest form.", "eV": {"r²SCAN+rVV10": -1.59, "CCSD(T) on a cluster": -1.57, "HSE06-D3(BJ)": -1.65, "rev-vdW-DF2": -1.48, "RPBE": -1.55, "ωB97M-V on a cluster": -1.6}, "agreement": "The slab's 3 methods with dispersion agree on the sign, and span 0.17 eV, or 11% of r²SCAN+rVV10's value. RPBE, without dispersion, has the same sign as r²SCAN+rVV10.", "zero_point_term_to_add_eV": {"r²SCAN+rVV10": 0.03}}, {"quantity": "reaction energy before anything leaves", "definition": "The energy of the path's end less that of the reactants apart.", "eV": {"r²SCAN+rVV10": -2.14, "CCSD(T) on a cluster": -2.08, "HSE06-D3(BJ)": -2.16, "rev-vdW-DF2": -1.94, "RPBE": -1.55, "ωB97M-V on a cluster": -2.1}, "agreement": "The slab's 3 methods with dispersion agree on the sign, and span 0.22 eV, or 10% of r²SCAN+rVV10's value. RPBE, without dispersion, has the same sign as r²SCAN+rVV10.", "zero_point_term_to_add_eV": {"r²SCAN+rVV10": 0.09}}, {"quantity": "desorption energy of what leaves", "definition": "The energy of the products apart less that of the path's end. It includes the surface's relaxation afterwards, and no barrier to it was searched for.", "eV": {"r²SCAN+rVV10": 0.55, "CCSD(T) on a cluster": 0.52, "HSE06-D3(BJ)": 0.5, "rev-vdW-DF2": 0.46, "RPBE": 0.0, "ωB97M-V on a cluster": 0.51}, "agreement": "The slab's 3 methods with dispersion agree on the sign, and span 0.09 eV, or 16% of r²SCAN+rVV10's value.", "zero_point_term_to_add_eV": {"r²SCAN+rVV10": -0.06}}], "rate_constants": {"about": "log₁₀ of rates in s⁻¹ over one saddle at one site, by harmonic transition-state theory. Each takes its method's energies, and r²SCAN+rVV10's quantum vibrations of the atoms that the zero-point terms cover, with those under 50 cm⁻¹ raised to that. The spread is that of the methods with dispersion. It isn't the whole error, since tunnelling, other paths, anharmonic motion and the other atoms' entropy are left out. None is given where a barrier is too low for the theory, or from a molecule that the method binds by under 3kT. They haven't been checked against measurements, and aren't rates of growth or etching.", "tables": [{"of": "From the gas over the saddle. It's for a free site and an ideal gas at 1 Torr, and holds while adsorbed molecules mostly desorb again. None is given where they would mostly fill the site.", "rates": [{"celsius": 25, "log10_per_second": {"r²SCAN+rVV10": -6.3, "CCSD(T) on a cluster": -9.6, "HSE06-D3(BJ)": -9.6, "rev-vdW-DF2": -7.8, "RPBE": -19.8, "ωB97M-V on a cluster": -9.7}, "spread_in_decades": 3.4}, {"celsius": 250, "log10_per_second": {"r²SCAN+rVV10": -3.4, "CCSD(T) on a cluster": -5.3, "HSE06-D3(BJ)": -5.3, "rev-vdW-DF2": -4.3, "RPBE": -11.1, "ωB97M-V on a cluster": -5.4}, "spread_in_decades": 2.0}, {"celsius": 600, "log10_per_second": {"r²SCAN+rVV10": -1.8, "CCSD(T) on a cluster": -2.9, "HSE06-D3(BJ)": -2.9, "rev-vdW-DF2": -2.3, "RPBE": -6.4, "ωB97M-V on a cluster": -2.9}, "spread_in_decades": 1.1}]}, {"of": "From the adsorbed complex over the saddle. The molecule can desorb instead, so this doesn't rank gases by how readily they react.", "rates": [{"celsius": 25, "log10_per_second": {"r²SCAN+rVV10": -1.6, "CCSD(T) on a cluster": null, "HSE06-D3(BJ)": -0.6, "rev-vdW-DF2": -2.8, "RPBE": null, "ωB97M-V on a cluster": null}}, {"celsius": 250, "log10_per_second": {"r²SCAN+rVV10": 3.9, "CCSD(T) on a cluster": null, "HSE06-D3(BJ)": 4.5, "rev-vdW-DF2": 3.2, "RPBE": null, "ωB97M-V on a cluster": null}}, {"celsius": 600, "log10_per_second": {"r²SCAN+rVV10": 6.8, "CCSD(T) on a cluster": null, "HSE06-D3(BJ)": null, "rev-vdW-DF2": 6.4, "RPBE": null, "ωB97M-V on a cluster": null}}]}, {"of": "Backwards from the path's end over the saddle. The molecule can desorb instead, so this doesn't rank gases by how readily they react.", "rates": [{"celsius": 25, "log10_per_second": {"r²SCAN+rVV10": -29.7, "CCSD(T) on a cluster": -32.1, "HSE06-D3(BJ)": -33.3, "rev-vdW-DF2": -27.9, "RPBE": null, "ωB97M-V on a cluster": -32.6}, "spread_in_decades": 5.4}, {"celsius": 250, "log10_per_second": {"r²SCAN+rVV10": -12.0, "CCSD(T) on a cluster": -13.4, "HSE06-D3(BJ)": -14.1, "rev-vdW-DF2": -11.0, "RPBE": null, "ωB97M-V on a cluster": -13.7}, "spread_in_decades": 3.1}, {"celsius": 600, "log10_per_second": {"r²SCAN+rVV10": -2.6, "CCSD(T) on a cluster": -3.4, "HSE06-D3(BJ)": -3.8, "rev-vdW-DF2": -2.0, "RPBE": null, "ωB97M-V on a cluster": -3.6}, "spread_in_decades": 1.8}]}]}, "notes": ["A separate search over sites and conformers found no product of this equation alone that lies more than 0.05 eV below this path's."], "states": {"about": "All of these are r²SCAN+rVV10's, unless a key names another method. An atom's number is its place in the cell, and a bonded neighbour is any atom within about 1.3 times the sum of the covalent radii, which at a saddle can be a mere contact. Energies count from the surface before the step, with any arriving gas far away. An imaginary wavenumber is from DFT's curvature along a direction that the optimiser's model gave, so its size is a lower limit. Stiff vibrations are the harmonic ones above 1300 cm⁻¹, of the atoms around the reacting bonds alone. A slab's gap and edges are those of the whole thin slab at its k-points, surface states and underside included, so they aren't the material's own. Where a molecule has no bound empty level, its LUMO is a state of its box. The dipole is the whole cell's, and is positive where its positive end is on top.", "in_order": [{"state": "the surface before the step", "is": "a minimum", "lengths_Å": {"Si85–N133": 1.73}, "stiff_vibrations_per_cm": [1535, 3418, 3527, 3625], "bonded_neighbours_Å": {"Si85": "N99 1.71, N94 1.73, N133 1.73, N79 1.73", "N133": "H139 1.01, H136 1.01, Si85 1.73"}, "bader_charges_e": {"Si85": 3.22, "N133": -1.57}, "gap_eV": {"r²SCAN+rVV10": 3.73, "HSE06-D3(BJ)": 4.21}, "band_edges_from_the_vacuum_eV": {"r²SCAN+rVV10": {"highest_filled": -4.25, "lowest_empty": -0.52}, "HSE06-D3(BJ)": {"highest_filled": -4.84, "lowest_empty": -0.63}}, "dipole_e_Å": 0.76}, {"state": "the arriving gas", "is": "a molecule of NOF", "lengths_Å": {"F160–N161": 1.54}, "stiff_vibrations_per_cm": [1940], "bonded_neighbours_Å": {"F160": "N161 1.54", "N161": "O162 1.13, F160 1.54"}, "bader_charges_e": {"F160": -0.39, "N161": 0.81}, "homo_lumo_gap_eV": {"r²SCAN+rVV10": 4.05, "HSE06-D3(BJ)": 5.61}}, {"state": "the adsorbed complex", "is": "a minimum off the path, the lowest that was found with the gas whole, which may lie at another site", "energy_eV": -0.43, "lengths_Å": {"F160–N161": 1.71, "N161–N133": 2.32, "F160–H154": 2.12}, "stiff_vibrations_per_cm": [1532, 1913, 3400, 3481, 3618], "bonded_neighbours_Å": {"N133": "H136 1.01, H139 1.01, Si85 1.75", "H154": "N151 1.01", "F160": "N161 1.71", "N161": "O162 1.13, F160 1.71"}, "bader_charges_e": {"N133": -1.46, "H154": 0.42, "F160": -0.54, "N161": 0.76, "sum over the atoms from the gas": -0.23}, "gap_eV": {"r²SCAN+rVV10": 1.27, "HSE06-D3(BJ)": 2.27}, "dipole_e_Å": 0.42}, {"state": "the path's start", "is": "a minimum", "energy_eV": -0.34, "lengths_Å": {"Si85–F160": 3.41, "N133–N161": 2.21, "F160–N161": 1.75, "Si85–N133": 1.76}}, {"state": "the saddle", "is": "a saddle", "energy_eV": 0.31, "lengths_Å": {"Si85–F160": 1.98, "N133–N161": 1.69, "F160–N161": 2.16, "Si85–N133": 1.87}, "angles_deg": {"N161–F160–Si85": 88, "N133–Si85–F160": 72, "F160–N161–N133": 71, "Si85–N133–N161": 107}, "imaginary_wavenumber_per_cm": 88, "stiff_vibrations_per_cm": [1501, 1783, 3374, 3501, 3535], "bonded_neighbours_Å": {"Si85": "N99 1.70, N94 1.72, N79 1.82, N133 1.87, F160 1.98", "N133": "H139 1.02, H136 1.02, N161 1.69, Si85 1.87", "F160": "Si85 1.98", "N161": "O162 1.15, N133 1.69"}, "bader_charges_e": {"Si85": 3.23, "N133": -1.1, "F160": -0.78, "N161": 0.58}, "gap_eV": {"r²SCAN+rVV10": 1.06, "HSE06-D3(BJ)": 2.31}, "dipole_e_Å": 0.53}, {"state": "the path's end", "is": "a minimum", "energy_eV": -2.14, "lengths_Å": {"Si85–F160": 1.61, "N133–N161": 1.32, "F160–N161": 3.21, "Si85–N133": 4.28}, "stiff_vibrations_per_cm": [1545, 1583, 3381, 3395, 3547], "bonded_neighbours_Å": {"Si85": "F160 1.61, N99 1.70, N94 1.71, N79 1.72", "N133": "H136 1.02, H139 1.02, N161 1.32", "F160": "Si85 1.61", "N161": "O162 1.22, N133 1.32"}, "bader_charges_e": {"Si85": 3.26, "N133": -0.7, "F160": -0.9, "N161": 0.32}, "gap_eV": {"r²SCAN+rVV10": 2.57, "HSE06-D3(BJ)": 3.8}, "dipole_e_Å": 0.28}, {"state": "the surface after the step", "is": "a minimum", "lengths_Å": {"Si85–F160": 1.61}, "stiff_vibrations_per_cm": [3405], "bonded_neighbours_Å": {"Si85": "F160 1.61, N99 1.70, N94 1.71, N79 1.72", "F160": "Si85 1.61"}, "bader_charges_e": {"Si85": 3.26, "F160": -0.89}, "gap_eV": {"r²SCAN+rVV10": 3.89, "HSE06-D3(BJ)": 4.37}, "band_edges_from_the_vacuum_eV": {"r²SCAN+rVV10": {"highest_filled": -4.42, "lowest_empty": -0.54}, "HSE06-D3(BJ)": {"highest_filled": -5.02, "lowest_empty": -0.65}}, "dipole_e_Å": 0.61}, {"state": "the leaving gas", "is": "a molecule of N₂H₂O", "lengths_Å": {"N133–N161": 1.33}, "stiff_vibrations_per_cm": [1562, 1589, 3431, 3683], "bonded_neighbours_Å": {"N133": "H139 1.01, H136 1.02, N161 1.33", "N161": "O162 1.21, N133 1.33"}, "bader_charges_e": {"N133": -0.71, "N161": 0.36}, "homo_lumo_gap_eV": {"r²SCAN+rVV10": 3.39, "HSE06-D3(BJ)": 4.97}}]}, "structures": {"about": "Positions in Å of the reacting groups and the atoms that hold them, with the vacuum along +z. The minima and saddles are r²SCAN+rVV10's. The slab is periodic in its plane, so two bonded atoms may be printed a cell apart.", "the path's start": "N79 1.97 1.38 11.54; Si85 1.54 2.22 12.99; N94 2.20 3.80 13.15; N99 -0.15 2.36 12.94; N133 1.95 1.36 14.46; H136 2.94 1.20 14.63; H139 1.47 0.46 14.55; F160 -0.21 2.63 15.88; N161 1.48 2.51 16.30; O162 1.57 1.81 17.18", "the saddle": "N79 1.95 1.40 11.61; Si85 1.51 2.23 13.17; N94 2.22 3.79 13.15; N99 -0.17 2.35 12.91; N133 2.59 1.15 14.26; H136 3.49 0.90 13.84; H139 2.11 0.32 14.58; F160 0.91 2.44 15.05; N161 2.94 2.03 15.66; O162 2.92 1.34 16.58", "the path's end": "N79 1.97 1.39 11.53; Si85 1.54 2.23 12.96; N94 2.19 3.80 13.16; N99 -0.15 2.40 12.95; N133 4.18 0.88 16.04; H136 4.95 0.48 15.51; H139 3.24 0.49 16.00; F160 2.00 1.39 14.25; N161 4.32 2.16 16.32; O162 3.32 2.71 16.75"}, "notes_on_the_results": {"doubts": ["Another proposed path, which might be lower, came to nothing in DFT. The etchant had already reacted where the path began."]}, "run_times": ["search for the step's paths with the learned potential PET-MAD and D3(BJ) (162 atoms): 11,693 s on 16 vCPUs (AMD EPYC).", "starts for a second search with the learned potential PET-MAD and D3(BJ) (162 atoms): 1,146 s on 8 vCPUs (AMD EPYC).", "searches for saddles and their ends with a learned potential, and not DFT (162 atoms): 93 s on one shared H100.", "single points on a second search's paths with the learned potential PET-MAD and D3(BJ) (162 atoms): 146 s on 4 vCPUs (AMD EPYC).", "r²SCAN+rVV10 relaxation, with the learned potential PET-MAD choosing the steps, 8 runs (157 to 162 atoms): 33 to 299 s each on 16 vCPUs (AMD EPYC, Intel Xeon).", "r²SCAN+rVV10 single point, with a search for lower electronic states, 11 runs (157 to 162 atoms): 47 to 111 s each on 16 vCPUs (AMD EPYC, Intel Xeon).", "r²SCAN+rVV10 relaxation of a molecule in the DFT code, with the learned potential PET-MAD choosing the steps, 3 runs (3 to 5 atoms): 16 to 76 s each on 8 vCPUs (AMD EPYC).", "r²SCAN+rVV10 single point of a molecule in the DFT code, with a search for lower electronic states, 3 runs (3 to 5 atoms): 22 to 32 s each on 8 vCPUs (AMD EPYC).", "r²SCAN+rVV10 search for saddles and their ends in the DFT code, with the learned potential PET-MAD choosing the steps (162 atoms): 6,011 s on 16 vCPUs (Intel Xeon).", "search for the lowest product with the learned potential PET-MAD and D3(BJ) (162 atoms): 395 s on 16 vCPUs (AMD EPYC).", "first guesses at the step's saddles with the learned potential PET-MAD and D3(BJ) (162 atoms): 564 s on 16 vCPUs (Intel Xeon).", "relaxations with a learned potential, and not DFT (157 atoms): 12 s on one shared H100.", "checks of the proposed structures with the learned potential PET-MAD and D3(BJ) (162 atoms): 65 s on 8 vCPUs (AMD EPYC).", "rev-vdW-DF2 single point of a molecule in the DFT code, with a search for lower electronic states, 2 runs (3 to 5 atoms): 15 to 19 s each on 8 vCPUs (AMD EPYC).", "RPBE single point of a molecule in the DFT code, with a search for lower electronic states, 2 runs (3 to 5 atoms): 7 to 18 s each on 8 vCPUs (AMD EPYC, Intel Xeon).", "HSE06-D3(BJ) single point of a molecule in the DFT code, with a search for lower electronic states, 2 runs (3 to 5 atoms): 19 s each on 8 vCPUs (AMD EPYC).", "rev-vdW-DF2 single point, with a search for lower electronic states (159 atoms): 31 s on 16 vCPUs (AMD EPYC).", "RPBE single point, with a search for lower electronic states (159 atoms): 23 s on 16 vCPUs (AMD EPYC).", "HSE06-D3(BJ) single point, with a search for lower electronic states (159 atoms): 17 s on one H200.", "rev-vdW-DF2 single points on 4 structures in the DFT code, with a search for lower electronic states (162 atoms): 216 s on 16 vCPUs (AMD EPYC).", "RPBE single points on 4 structures in the DFT code, with a search for lower electronic states (162 atoms): 140 s on 16 vCPUs (AMD EPYC).", "HSE06-D3(BJ) single points on 4 structures in the DFT code, with a search for lower electronic states (162 atoms): 51 s on one H200.", "r²SCAN+rVV10 force constants by finite differences in the DFT code, 5 runs (157 to 162 atoms): 289 to 711 s each on 16 vCPUs (AMD EPYC).", "r²SCAN+rVV10 force constants by finite differences in the DFT code, 2 runs (3 to 5 atoms): 52 to 134 s each on 8 vCPUs (AMD EPYC, Intel Xeon).", "single points of a molecule or a capped cluster in HSE06-D3(BJ), ωB97M-V, r²SCAN+rVV10, in a triple-zeta basis, in the DFT code, 7 runs (3 to 16 atoms): 3 to 13 s each on 8 vCPUs (AMD EPYC).", "CCSD(T) of a molecule or a capped cluster in a triple-zeta basis, with MP2 in a quadruple-zeta one, in the DFT code, 4 runs (3 to 13 atoms): 5 to 41 s each on 8 vCPUs (AMD EPYC).", "CCSD(T) of a molecule or a capped cluster in a triple-zeta basis, with MP2 in a quadruple-zeta one, in the DFT code, 3 runs (16 atoms): 36 to 64 s each on 16 vCPUs (AMD EPYC, Intel Xeon)."]}